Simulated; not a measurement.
{"formula": "Na4NdSm3Se8", "space_group": "R-3m", "property": "relaxed structure and formation energy", "method": {"name": "r²SCAN+rVV10", "program": "our DFT code"}, "notes": ["A learned potential took the relaxation's first steps, and DFT finished it. No distortion of lower symmetry was looked for, except any that an order of spins or orbitals brings, so the crystal may be unstable against one.", "The hull is built from a list of measured and predicted phases of these elements, in the same method. Most of those were relaxed by a learned potential and then loosely by DFT, which in a few left the potential's cell as it was.", "A label such as Na1 counts that element's sites, in the structure's order.", "The formation energy is relative to bcc Na, double hcp Nd, rhombohedral Sm and trigonal Se.", "Our list of phases has no other structure of this formula, so none was compared.", "Nd and Sm are calculated as trivalent, with their 4f electrons held in the core, so those moments and levels are left out. Their PAW files are pslibrary's, regenerated with an added f projector that was set by agreement with VASP.", "Holding 4f in the core leaves false steps in formation energy from one lanthanide to the next. The energy above the hull mostly cancels these steps. A frozen 4f shell overstates the lanthanides' contraction. In our r²SCAN tests against measured cells, insulators' volumes were typically 2% too large with Pr or Nd and 1 to 2% too small with Dy to Tm, against 0.5% too large with Y, La or Lu. Sm's empty 4f level may really lie below the conduction band, and narrow the gap.", "The gap in r²SCAN+rVV10 is usually too narrow, unless a real 4f level lies inside it."], "caution": "Some of these results are doubtful; see the notes after them.", "structure": {"cell": {"a": 8.408, "c": 20.63}, "sites": [["Na", "3a", 0, 0, 0], ["Na", "9e", 0.5, 0, 0], ["Nd", "3b", 0, 0, 0.5], ["Sm", "9d", 0.5, 0, 0.5], ["Se", "6c", 0, 0, 0.2457], ["Se", "18h", 0.1652, 0.8348, 0.0871]], "relaxed_in": "r²SCAN+rVV10", "before_relaxation": {"source": "a calculated one from the Alexandria database", "space_group": "R-3m", "cell": {"a": 8.493, "c": 21.039}, "sites": [["Na", "3a", 0, 0, 0], ["Na", "9e", 0.5, 0, 0], ["Nd", "3b", 0, 0, 0.5], ["Sm", "9d", 0.5, 0, 0.5], ["Se", "6c", 0, 0, 0.2445], ["Se", "18h", 0.1654, 0.8346, 0.0884]]}}, "values": {"formation_energy_eV_per_atom": -1.973, "energy_above_hull_meV_per_atom": 1, "band_gap_eV": 2.08, "density_g_per_cm3": 5.2, "volume_Å3_per_atom": 26.31, "magnetic_order_without_4f_moments": "none", "dimensions_of_bonding": 3, "is_polar": false, "nearest_neighbours_Å": {"Sm–Se": 2.92, "Nd–Se": 2.95, "Na–Se": 3.0}, "neighbours": {"Na1": "6 Se at 3.00 Å [NaSe₆ octahedron]", "Na2": "6 Se at 3.03 Å [NaSe₆ octahedron]", "Nd": "6 Se at 2.95 Å [NdSe₆ octahedron]", "Sm": "6 Se at 2.92 Å [SmSe₆ octahedron]", "Se1": "3 Sm at 2.92 Å and 3 Na at 3.03 Å", "Se2": "2 Sm at 2.92 Å, 1 Nd at 2.95 Å and 3 Na (1 at 3.00 and 2 at 3.03 Å)"}, "lowest_mixture_of_other_formulas": [{"formula": "NaSmSe2", "space_group": "R-3m", "share_of_atoms": 0.75, "formation_energy_eV_per_atom": -1.978, "structure_is_from": "the Materials Project"}, {"formula": "NaNdSe2", "space_group": "R-3m", "share_of_atoms": 0.25, "formation_energy_eV_per_atom": -1.959, "structure_is_from": "the Materials Project"}], "energy_above_that_mixture_meV_per_atom": 1}, "notes_on_the_results": {"notes": ["Through its 6 Se, Na1 shares edges with 6 Na and 6 Sm, and corners with 6 Nd. Through its 6 Se, Na2 shares edges with 6 Na, 2 Nd and 4 Sm, and corners with 6 Sm. Through its 6 Se, Nd shares edges with 6 Na and 6 Sm, and corners with 6 Na. Through its 6 Se, Sm shares edges with 6 Na, 2 Nd and 4 Sm, and corners with 6 Na.", "No moments survive from a start with parallel spins.", "Whether the band gap is direct is left open, since the calculated cell is nearly 4 copies of a smaller one, whose bands it folds together."], "on_the_method": {"known_error": "On compounds with a large volume per atom in our tests, it missed measured formation enthalpies by 0.06 eV per atom and volumes by 1.7% on average. Its competing phases and elements may have used any of our builds. Put on one zero, their energies agreed within 0.13 meV per atom in nine of ten, but about one magnetic run in fifty ended in another state."}}, "run_times": {"relaxation_and_ground_state": ["The learned potential PET-OMat, first guess at the structure, which DFT may not use (16 atoms): 6 s on 4 vCPUs (AMD EPYC).", "Our DFT code, r²SCAN+rVV10 single point, 2 runs (16 atoms): 26 s (3×3×3 k-mesh, spin-polarised) and 27 s (98 k-points) on 4 vCPUs (Intel Xeon).", "Our DFT code, r²SCAN+rVV10 relaxation (16 atoms, 3×3×3 k-mesh, 5 steps): 13 s on 16 vCPUs (Intel Xeon).", "Our DFT code, r²SCAN+rVV10 single point with band energies (16 atoms, 3×3×3 k-mesh, bands at 35 k-points): 10 s on 16 vCPUs (Intel Xeon).", "Our DFT code, r²SCAN+rVV10 single point with band energies (16 atoms, 3×3×3 k-mesh, bands at 3 k-points): 14 s on 4 vCPUs (Intel Xeon).", "Together these used 11 vCPU-minutes."]}}